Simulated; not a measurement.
{"material": "monolayer ZrS₃ on Pt(110)", "family": "contacts to monolayer semiconductors", "design": {"channel": "ZrS3", "contact": "Pt", "face": "(110)"}, "system": "monolayer ZrS₃ on Pt(110)", "channel": "ZrS₃", "contact": "Pt", "contact_structure": "fcc", "contact_face": "(110)", "method": "One unstrained sheet on a slab of the contact, relaxed in r²SCAN+rVV10 by our DFT code, with 0.1 eV of Gaussian smearing, from a structure that the learned potential PET-MAD had chosen and relaxed. The Fermi level and the electrostatic potential are from r²SCAN+rVV10 single points in our DFT code. The work of separation is from r²SCAN+rVV10 single points on the whole and its two parts, in our DFT code. The free sheet's HSE06 band edges, from our DFT code, with corrections for spin–orbit coupling and the k-mesh from r²SCAN+rVV10 in VASP 6.6.1 (our patched build), are placed by the electrostatic potential at the sheet's innermost atoms. The values are the cells' weighted mean. The sheet can shift the work function even of this contact's underside, so that is taken from a single point on each bare slab, with the contact's atoms left in place, in r²SCAN+rVV10 in our DFT code. The change in the vacuum level is counted from that bare underside too, so it includes any change that the sheet makes by moving the contact's top atoms.", "check_against_measurements": {"summary": "Against published spectra of 18 monolayers on clean conductors (such as those of Bruix et al.), hole barriers were 0.20 eV off (root mean square, and 0.64 at worst), and the change from one channel to another 0.13 eV off, while three monolayer transistors' electron barriers (Xing et al. and Liu et al.) were 0.16 to 0.63 eV under the calculated ones. The change from one contact to another is much less sure: in those spectra it was 0.23 eV off, no better than predicting no change (0.20), and in devices, mostly of thicker flakes that were calculated as one sheet, it was 0.34 eV off against 0.42, a gain that rests on one laboratory's series, with only 5 of 14 large calculated changes measured at half their size or more. One more measured contact gave no result, as its relaxation didn't settle. A later comparison, with one spectrum each of MoSSe, WSSe, PtTe₂, phosphorene, arsenene and PbI₂ (such as that of Sakano et al.), was worse: their hole barriers were 0.38 eV off (0.73 for phosphorene), and a change of channel 0.41 eV, against 0.73 for predicting none. Beyond those, only the dichalcogenides of Mo and W, PtSe₂, InSe and GaSe were compared. The other properties, the metallic compounds and most of the other contacts weren't.", "properties": {"electron barrier": {"bar": "missed, with an error of 0.23 eV in a change of contact in spectra, against 0.20 for predicting no change, though it met the bar in devices and, over all the spectra, for a change of channel", "least_change_taken_as_resolved": "0.45 eV"}, "hole barrier": {"bar": "missed, with an error of 0.23 eV in a change of contact in spectra, against 0.20 for predicting no change, though it met the bar in devices and, over all the spectra, for a change of channel", "least_change_taken_as_resolved": "0.45 eV"}}, "failed": {"a barrier's change between two contacts, against spectra": "an error in a change of 0.23 eV, against a bar of 0.40 and 0.20 for predicting no change, though it beat that against devices"}}, "limits": "This is an ideal, clean and static contact to an undoped sheet, unlike a metal that is evaporated straight onto one. The free sheet's edges are moved rigidly, which leaves out the contact's screening of the gap and the mixing of their states. Barriers read from transistors can be far lower. Only pure Fe, Co and Ni have spin, and no charge density wave is looked for, though a contact's free top layer can relax into one. A thin slab's work function and the change in its vacuum level swing with its thickness, and the sheet can settle differently on each slab. Here the two slabs' changes are 0.16 eV apart (3.1% of the work function).", "caution": "Some of these results are doubtful; see the notes after them.", "definitions": "The electron barrier is the sheet's conduction edge less the Fermi level, and the hole barrier the Fermi level less its valence edge. The spacing is between the two facing planes of atoms. The work of separation parts the two without letting either relax.", "free_sheet": {"structure": "ZrSe₃ type", "lattice_A": [3.635, 5.155], "ionisation_energy_eV": 6.634, "electron_affinity_eV": 4.61}, "values": {"electron_barrier_eV": 0.38, "hole_barrier_eV": 1.644, "work_function_of_slab_underside_eV": 5.359, "vacuum_level_change_on_adding_sheet_eV": -0.349, "rigid_work_of_separation_J_per_m2": 2.326, "spacing_between_outer_planes_A": 1.977}, "cells": [{"contact_thickness": "6 planes", "contact_strains": [0.0408, -0.036], "area_A2": 131.15, "weight": 0.5, "values": {"electron_barrier_eV": 0.367, "hole_barrier_eV": 1.657, "work_function_of_slab_underside_eV": 5.429, "vacuum_level_change_on_adding_sheet_eV": -0.431, "rigid_work_of_separation_J_per_m2": 2.386, "spacing_between_outer_planes_A": 1.956}, "largest_force_eV_per_A": 0.028, "structure_from_learned_potential": {"cell_A": [[-7.269, 5.155, 0.0], [-10.904, -10.31, 0.0], [0.0, 0.0, 29.036]], "symbols": ["Zr", "Zr", "S", "S", "S", "S", "S", "S", "Zr", "Zr", "S", "S", "S", "S", "S", "S", "Zr", "Zr", "S", "S", "S", "S", "S", "S", "Zr", "Zr", "S", "S", "S", "S", "S", "S", "Zr", "Zr", "S", "S", "S", "S", "S", "S", "Zr", "Zr", "S", "S", "S", "S", "S", "S", "Zr", "Zr", "S", "S", "S", "S", "S", "S", "Pt", "Pt", "Pt", "Pt", "Pt", "Pt", "Pt", "Pt", "Pt", "Pt", "Pt", "Pt", "Pt", "Pt", "Pt", "Pt", "Pt", "Pt", "Pt", "Pt", "Pt", "Pt", "Pt", "Pt", "Pt", "Pt", "Pt", "Pt", "Pt", "Pt", "Pt", "Pt", "Pt", "Pt", "Pt", "Pt", "Pt", "Pt", "Pt", "Pt", "Pt", "Pt", "Pt", "Pt", "Pt", "Pt", "Pt", "Pt", "Pt", "Pt", "Pt", "Pt", "Pt", "Pt", "Pt", "Pt", "Pt", "Pt", "Pt", "Pt", "Pt", "Pt", "Pt", "Pt", "Pt", "Pt", "Pt", "Pt", "Pt", "Pt", "Pt", "Pt"], "positions_A": [[-21.362, -8.03, 20.354], [-19.465, -5.446, 17.485], [-21.417, -6.559, 16.174], [-19.544, -6.993, 21.892], [-21.356, -4.443, 16.005], [-19.615, -3.93, 21.954], [-21.327, -5.457, 19.414], [-19.582, -2.844, 18.511], [-17.752, -8.038, 20.317], [-16.009, -5.414, 17.479], [-17.8, -6.788, 16.03], [-15.966, -7.024, 21.916], [-17.742, -3.975, 16.139], [-15.977, -3.937, 22.002], [-17.74, -5.45, 19.414], [-15.948, -2.838, 18.58], [-17.781, -2.876, 20.436], [-15.953, -0.262, 17.74], [-17.694, -1.258, 16.061], [-15.975, -1.866, 22.035], [-17.75, 0.857, 16.292], [-15.902, 1.275, 22.025], [-17.759, -0.285, 19.596], [-15.942, 2.297, 18.578], [-14.136, -8.035, 20.367], [-12.29, -5.442, 17.752], [-14.038, -6.223, 15.757], [-12.353, -7.016, 21.976], [-14.034, -4.19, 16.344], [-12.312, -3.905, 22.032], [-14.204, -5.46, 19.471], [-12.3, -2.862, 18.624], [-14.146, -2.883, 20.475], [-12.333, -0.368, 17.674], [-14.251, -1.327, 16.028], [-12.316, -1.834, 22.036], [-14.094, 0.773, 16.147], [-12.252, 1.264, 21.963], [-14.101, -0.291, 19.551], [-12.31, 2.252, 18.52], [-10.478, -2.856, 20.493], [-8.675, -0.353, 17.553], [-10.564, -1.496, 15.781], [-8.637, -1.809, 22.013], [-10.606, 0.641, 15.969], [-8.644, 1.247, 21.913], [-10.454, -0.313, 19.442], [-8.669, 2.222, 18.433], [-6.828, -2.862, 20.438], [-5.014, -0.294, 17.651], [-6.776, -1.453, 16.059], [-4.984, -1.82, 21.942], [-6.88, 0.683, 15.779], [-5.062, 1.216, 21.891], [-6.875, -0.304, 19.424], [-5.018, 2.277, 18.416], [-0.013, -0.133, 14.291], [-2.839, 0.474, 13.78], [-3.612, -3.448, 13.975], [-5.548, 0.842, 13.814], [-6.55, -2.995, 14.246], [-7.306, -6.877, 13.807], [-8.169, 1.265, 13.872], [-9.251, -2.538, 13.94], [-10.108, -6.509, 13.785], [-11.879, -2.132, 13.873], [-12.838, -6.142, 13.773], [-15.496, -5.645, 13.904], [-9.095, -8.646, 12.546], [-11.786, -8.326, 12.641], [-1.832, -1.709, 12.582], [-3.719, 2.562, 12.458], [-4.599, -1.384, 12.582], [-5.502, -5.043, 12.624], [-6.436, 3.06, 12.545], [-7.298, -0.958, 12.554], [-8.218, -4.659, 12.597], [-10.02, -0.407, 12.484], [-10.945, -4.306, 12.538], [-13.641, -3.863, 12.539], [-7.269, -6.873, 11.156], [-9.995, -6.444, 11.156], [-10.904, -10.31, 11.156], [-12.721, -6.014, 11.156], [-2.726, 0.43, 11.156], [-3.635, -3.436, 11.156], [-15.447, -5.584, 11.156], [-5.452, 0.859, 11.156], [-6.361, -3.007, 11.156], [-8.178, 1.289, 11.156], [-9.087, -2.577, 11.156], [-11.813, -2.148, 11.156], [-5.452, -5.155, 9.699], [-8.178, -4.725, 9.699], [-9.087, -8.591, 9.699], [-10.904, -4.296, 9.699], [-11.813, -8.162, 9.699], [-1.817, -1.718, 9.699], [-13.63, -3.866, 9.699], [-14.539, -7.732, 9.699], [-4.543, -1.289, 9.699], [-6.361, 3.007, 9.699], [-7.269, -0.859, 9.699], [-9.995, -0.43, 9.699], [-3.635, -3.436, 8.222], [-6.361, -3.007, 8.222], [-7.269, -6.873, 8.222], [-9.087, -2.577, 8.222], [-9.995, -6.444, 8.222], [0.0, 0.0, 8.222], [-11.813, -2.148, 8.222], [-12.721, -6.014, 8.222], [-2.726, 0.43, 8.222], [-15.447, -5.584, 8.222], [-5.452, 0.859, 8.222], [-8.178, 1.289, 8.222], [-1.817, -1.718, 7.0], [-4.543, -1.289, 7.0], [-5.452, -5.155, 7.0], [-7.269, -0.859, 7.0], [-8.178, -4.725, 7.0], [-9.087, -8.591, 7.0], [-9.995, -0.43, 7.0], [-10.904, -4.296, 7.0], [-11.813, -8.162, 7.0], [-13.63, -3.866, 7.0], [-14.539, -7.732, 7.0], [-6.361, 3.007, 7.0]]}, "structure_after_dft": {"cell_A": [[-7.269, 5.155, 0.0], [-10.904, -10.31, 0.0], [0.0, 0.0, 29.036]], "symbols": ["Zr", "Zr", "S", "S", "S", "S", "S", "S", "Zr", "Zr", "S", "S", "S", "S", "S", "S", "Zr", "Zr", "S", "S", "S", "S", "S", "S", "Zr", "Zr", "S", "S", "S", "S", "S", "S", "Zr", "Zr", "S", "S", "S", "S", "S", "S", "Zr", "Zr", "S", "S", "S", "S", "S", "S", "Zr", "Zr", "S", "S", "S", "S", "S", "S", "Pt", "Pt", "Pt", "Pt", "Pt", "Pt", "Pt", "Pt", "Pt", "Pt", "Pt", "Pt", "Pt", "Pt", "Pt", "Pt", "Pt", "Pt", "Pt", "Pt", "Pt", "Pt", "Pt", "Pt", "Pt", "Pt", "Pt", "Pt", "Pt", "Pt", "Pt", "Pt", "Pt", "Pt", "Pt", "Pt", "Pt", "Pt", "Pt", "Pt", "Pt", "Pt", "Pt", "Pt", "Pt", "Pt", "Pt", "Pt", "Pt", "Pt", "Pt", "Pt", "Pt", "Pt", "Pt", "Pt", "Pt", "Pt", "Pt", "Pt", "Pt", "Pt", "Pt", "Pt", "Pt", "Pt", "Pt", "Pt", "Pt", "Pt", "Pt", "Pt"], "positions_A": [[-21.412, -8.019, 20.171], [-19.547, -5.413, 17.283], [-21.45, -6.593, 15.636], [-19.598, -6.98, 21.726], [-21.328, -3.977, 16.095], [-19.705, -3.93, 21.807], [-21.395, -5.459, 19.222], [-19.615, -2.809, 18.406], [-17.812, -8.007, 20.141], [-16.029, -5.401, 17.345], [-17.806, -6.753, 15.949], [-16.022, -6.983, 21.731], [-17.811, -3.91, 16.103], [-16.033, -3.922, 21.895], [-17.837, -5.422, 19.271], [-16.008, -2.843, 18.498], [-17.847, -2.867, 20.316], [-16.018, -0.277, 17.682], [-17.712, -1.328, 16.023], [-16.029, -1.848, 21.901], [-17.759, 0.845, 16.197], [-15.932, 1.283, 21.851], [-17.892, -0.293, 19.435], [-15.992, 2.297, 18.457], [-14.194, -8.017, 20.196], [-12.453, -5.413, 17.431], [-14.059, -6.704, 15.793], [-12.432, -7.011, 21.849], [-14.287, -4.066, 16.045], [-12.352, -3.914, 21.896], [-14.238, -5.439, 19.322], [-12.387, -2.89, 18.461], [-14.202, -2.885, 20.344], [-12.404, -0.399, 17.573], [-14.302, -1.42, 16.041], [-12.36, -1.84, 21.89], [-14.155, 0.74, 16.097], [-12.295, 1.3, 21.804], [-14.137, -0.284, 19.474], [-12.328, 2.27, 18.332], [-10.537, -2.876, 20.327], [-8.687, -0.361, 17.492], [-10.567, -1.567, 15.767], [-8.679, -1.801, 21.84], [-10.628, 0.565, 15.968], [-8.697, 1.258, 21.732], [-10.507, -0.327, 19.349], [-8.728, 2.244, 18.265], [-6.856, -2.831, 20.255], [-4.96, -0.247, 17.336], [-6.827, -1.453, 15.982], [-5.014, -1.783, 21.765], [-6.96, 0.738, 15.722], [-5.129, 1.255, 21.738], [-6.832, -0.276, 19.252], [-5.084, 2.306, 18.283], [0.09, -0.053, 14.234], [-2.827, 0.251, 14.048], [-3.602, -3.306, 14.132], [-5.487, 0.869, 13.89], [-6.577, -2.977, 14.227], [-7.287, -6.854, 13.812], [-8.142, 1.28, 13.847], [-9.25, -2.532, 13.966], [-10.076, -6.529, 13.799], [-11.873, -2.09, 13.881], [-12.765, -6.121, 13.909], [-15.331, -5.353, 14.284], [-9.093, -8.681, 12.612], [-11.858, -8.335, 12.687], [-1.775, -1.688, 12.578], [-3.663, 2.554, 12.634], [-4.577, -1.359, 12.581], [-5.464, -5.0, 12.691], [-6.303, 3.126, 12.627], [-7.291, -0.932, 12.58], [-8.207, -4.665, 12.629], [-10.026, -0.356, 12.594], [-10.941, -4.312, 12.612], [-13.623, -3.876, 12.581], [-7.269, -6.873, 11.206], [-9.995, -6.444, 11.206], [-10.904, -10.31, 11.206], [-12.721, -6.014, 11.206], [-2.726, 0.43, 11.206], [-3.635, -3.436, 11.206], [-15.447, -5.584, 11.206], [-5.452, 0.859, 11.206], [-6.361, -3.007, 11.206], [-8.178, 1.289, 11.206], [-9.087, -2.577, 11.206], [-11.813, -2.148, 11.206], [-5.452, -5.155, 9.828], [-8.178, -4.725, 9.828], [-9.087, -8.591, 9.828], [-10.904, -4.296, 9.828], [-11.813, -8.162, 9.828], [-1.817, -1.718, 9.828], [-13.63, -3.866, 9.828], [-14.539, -7.732, 9.828], [-4.543, -1.289, 9.828], [-6.361, 3.007, 9.828], [-7.269, -0.859, 9.828], [-9.995, -0.43, 9.828], [-3.635, -3.436, 8.344], [-6.361, -3.007, 8.344], [-7.269, -6.873, 8.344], [-9.087, -2.577, 8.344], [-9.995, -6.444, 8.344], [0.0, 0.0, 8.344], [-11.813, -2.148, 8.344], [-12.721, -6.014, 8.344], [-2.726, 0.43, 8.344], [-15.447, -5.584, 8.344], [-5.452, 0.859, 8.344], [-8.178, 1.289, 8.344], [-1.817, -1.718, 7.152], [-4.543, -1.289, 7.152], [-5.452, -5.155, 7.152], [-7.269, -0.859, 7.152], [-8.178, -4.725, 7.152], [-9.087, -8.591, 7.152], [-9.995, -0.43, 7.152], [-10.904, -4.296, 7.152], [-11.813, -8.162, 7.152], [-13.63, -3.866, 7.152], [-14.539, -7.732, 7.152], [-6.361, 3.007, 7.152]]}}, {"contact_thickness": "7 planes", "contact_strains": [0.0408, -0.036], "area_A2": 131.15, "weight": 0.5, "values": {"electron_barrier_eV": 0.393, "hole_barrier_eV": 1.631, "work_function_of_slab_underside_eV": 5.289, "vacuum_level_change_on_adding_sheet_eV": -0.267, "rigid_work_of_separation_J_per_m2": 2.265, "spacing_between_outer_planes_A": 1.998}, "largest_force_eV_per_A": 0.027, "structure_from_learned_potential": {"cell_A": [[-7.269, 5.155, 0.0], [-10.904, -10.31, 0.0], [0.0, 0.0, 30.444]], "symbols": ["Zr", "Zr", "S", "S", "S", "S", "S", "S", "Zr", "Zr", "S", "S", "S", "S", "S", "S", "Zr", "Zr", "S", "S", "S", "S", "S", "S", "Zr", "Zr", "S", "S", "S", "S", "S", "S", "Zr", "Zr", "S", "S", "S", "S", "S", "S", "Zr", "Zr", "S", "S", "S", "S", "S", "S", "Zr", "Zr", "S", "S", "S", "S", "S", "S", "Pt", "Pt", "Pt", "Pt", "Pt", "Pt", "Pt", "Pt", "Pt", "Pt", "Pt", "Pt", "Pt", "Pt", "Pt", "Pt", "Pt", "Pt", "Pt", "Pt", "Pt", "Pt", "Pt", "Pt", "Pt", "Pt", "Pt", "Pt", "Pt", "Pt", "Pt", "Pt", "Pt", "Pt", "Pt", "Pt", "Pt", "Pt", "Pt", "Pt", "Pt", "Pt", "Pt", "Pt", "Pt", "Pt", "Pt", "Pt", "Pt", "Pt", "Pt", "Pt", "Pt", "Pt", "Pt", "Pt", "Pt", "Pt", "Pt", "Pt", "Pt", "Pt", "Pt", "Pt", "Pt", "Pt", "Pt", "Pt", "Pt", "Pt", "Pt", "Pt", "Pt", "Pt", "Pt", "Pt", "Pt", "Pt", "Pt", "Pt", "Pt", "Pt", "Pt", "Pt"], "positions_A": [[-30.444, -10.578, 21.77], [-28.546, -7.998, 18.892], [-30.5, -9.113, 17.582], [-28.623, -9.54, 23.305], [-30.44, -7.001, 17.403], [-28.694, -6.477, 23.36], [-30.408, -8.006, 20.822], [-28.663, -5.394, 19.912], [-26.833, -10.588, 21.73], [-25.086, -7.97, 18.889], [-26.871, -9.35, 17.45], [-25.044, -9.571, 23.324], [-26.823, -6.528, 17.551], [-25.062, -6.488, 23.406], [-26.821, -8.002, 20.821], [-25.028, -5.39, 19.982], [-26.862, -5.427, 21.836], [-25.032, -2.812, 19.141], [-26.771, -3.797, 17.455], [-25.06, -4.419, 23.439], [-26.821, -1.684, 17.682], [-24.99, -1.279, 23.436], [-26.841, -2.837, 20.994], [-25.024, -0.255, 19.988], [-23.215, -10.584, 21.771], [-21.367, -7.989, 19.143], [-23.114, -8.784, 17.159], [-21.432, -9.562, 23.377], [-23.119, -6.751, 17.731], [-21.397, -6.459, 23.44], [-23.28, -8.012, 20.87], [-21.386, -5.415, 20.033], [-23.229, -5.436, 21.881], [-21.411, -2.912, 19.092], [-23.324, -3.876, 17.432], [-21.402, -4.388, 23.444], [-23.166, -1.779, 17.556], [-21.335, -1.285, 23.377], [-23.192, -2.844, 20.963], [-21.394, -0.295, 19.938], [-19.564, -5.41, 21.9], [-17.761, -2.904, 18.972], [-19.72, -4.023, 17.253], [-17.724, -4.362, 23.424], [-19.677, -1.903, 17.399], [-17.724, -1.299, 23.33], [-19.536, -2.861, 20.864], [-17.752, -0.328, 19.849], [-15.912, -5.414, 21.852], [-14.099, -2.846, 19.058], [-15.872, -4.004, 17.47], [-14.07, -4.369, 23.356], [-15.96, -1.874, 17.192], [-14.139, -1.331, 23.301], [-15.956, -2.854, 20.837], [-14.1, -0.276, 19.827], [-0.11, 0.008, 15.284], [-2.73, 0.49, 15.239], [-3.724, -3.568, 15.151], [-5.451, 0.871, 15.191], [-6.384, -3.051, 15.276], [-7.351, -6.883, 15.188], [-8.268, 1.222, 15.168], [-9.077, -2.698, 15.711], [-9.972, -6.455, 15.248], [-11.916, -2.112, 15.167], [-12.676, -5.995, 15.401], [-15.582, -5.554, 15.671], [-9.104, -8.697, 13.986], [-11.827, -8.123, 13.926], [-1.854, -1.728, 13.974], [-3.68, 2.732, 14.073], [-4.535, -1.28, 13.969], [-5.536, -5.172, 13.883], [-6.396, 3.055, 13.995], [-7.255, -0.909, 13.968], [-8.254, -4.652, 13.98], [-9.941, -0.62, 14.085], [-10.917, -4.282, 14.002], [-13.685, -3.973, 14.014], [-7.269, -6.873, 12.529], [-9.995, -6.444, 12.529], [-10.904, -10.31, 12.529], [-12.721, -6.014, 12.529], [-2.726, 0.43, 12.529], [-3.635, -3.436, 12.529], [-15.447, -5.584, 12.529], [-5.452, 0.859, 12.529], [-6.361, -3.007, 12.529], [-8.178, 1.289, 12.529], [-9.087, -2.577, 12.529], [-11.813, -2.148, 12.529], [-5.452, -5.155, 11.117], [-8.178, -4.725, 11.117], [-9.087, -8.591, 11.117], [-10.904, -4.296, 11.117], [-11.813, -8.162, 11.117], [-1.817, -1.718, 11.117], [-13.63, -3.866, 11.117], [-14.539, -7.732, 11.117], [-4.543, -1.289, 11.117], [-6.361, 3.007, 11.117], [-7.269, -0.859, 11.117], [-9.995, -0.43, 11.117], [-3.635, -3.436, 9.713], [-6.361, -3.007, 9.713], [-7.269, -6.873, 9.713], [-9.087, -2.577, 9.713], [-9.995, -6.444, 9.713], [0.0, 0.0, 9.713], [-11.813, -2.148, 9.713], [-12.721, -6.014, 9.713], [-2.726, 0.43, 9.713], [-15.447, -5.584, 9.713], [-5.452, 0.859, 9.713], [-8.178, 1.289, 9.713], [-1.817, -1.718, 8.21], [-4.543, -1.289, 8.21], [-5.452, -5.155, 8.21], [-7.269, -0.859, 8.21], [-8.178, -4.725, 8.21], [-9.087, -8.591, 8.21], [-9.995, -0.43, 8.21], [-10.904, -4.296, 8.21], [-11.813, -8.162, 8.21], [-13.63, -3.866, 8.21], [-14.539, -7.732, 8.21], [-6.361, 3.007, 8.21], [0.0, 0.0, 7.0], [-2.726, 0.43, 7.0], [-3.635, -3.436, 7.0], [-5.452, 0.859, 7.0], [-6.361, -3.007, 7.0], [-7.269, -6.873, 7.0], [-8.178, 1.289, 7.0], [-9.087, -2.577, 7.0], [-9.995, -6.444, 7.0], [-11.813, -2.148, 7.0], [-12.721, -6.014, 7.0], [-15.447, -5.584, 7.0]]}, "structure_after_dft": {"cell_A": [[-7.269, 5.155, 0.0], [-10.904, -10.31, 0.0], [0.0, 0.0, 30.444]], "symbols": ["Zr", "Zr", "S", "S", "S", "S", "S", "S", "Zr", "Zr", "S", "S", "S", "S", "S", "S", "Zr", "Zr", "S", "S", "S", "S", "S", "S", "Zr", "Zr", "S", "S", "S", "S", "S", "S", "Zr", "Zr", "S", "S", "S", "S", "S", "S", "Zr", "Zr", "S", "S", "S", "S", "S", "S", "Zr", "Zr", "S", "S", "S", "S", "S", "S", "Pt", "Pt", "Pt", "Pt", "Pt", "Pt", "Pt", "Pt", "Pt", "Pt", "Pt", "Pt", "Pt", "Pt", "Pt", "Pt", "Pt", "Pt", "Pt", "Pt", "Pt", "Pt", "Pt", "Pt", "Pt", "Pt", "Pt", "Pt", "Pt", "Pt", "Pt", "Pt", "Pt", "Pt", "Pt", "Pt", "Pt", "Pt", "Pt", "Pt", "Pt", "Pt", "Pt", "Pt", "Pt", "Pt", "Pt", "Pt", "Pt", "Pt", "Pt", "Pt", "Pt", "Pt", "Pt", "Pt", "Pt", "Pt", "Pt", "Pt", "Pt", "Pt", "Pt", "Pt", "Pt", "Pt", "Pt", "Pt", "Pt", "Pt", "Pt", "Pt", "Pt", "Pt", "Pt", "Pt", "Pt", "Pt", "Pt", "Pt", "Pt", "Pt", "Pt", "Pt"], "positions_A": [[-30.53, -10.525, 21.601], [-28.67, -7.931, 18.682], [-30.563, -9.123, 17.068], [-28.713, -9.483, 23.146], [-30.471, -6.496, 17.473], [-28.819, -6.441, 23.205], [-30.514, -7.968, 20.629], [-28.736, -5.324, 19.8], [-26.931, -10.522, 21.559], [-25.15, -7.936, 18.736], [-26.929, -9.301, 17.371], [-25.134, -9.498, 23.141], [-26.927, -6.44, 17.506], [-25.163, -6.446, 23.291], [-26.954, -7.943, 20.671], [-25.122, -5.356, 19.884], [-26.965, -5.385, 21.703], [-25.141, -2.778, 19.08], [-26.824, -3.795, 17.404], [-25.16, -4.371, 23.304], [-26.868, -1.645, 17.574], [-25.066, -1.233, 23.276], [-27.011, -2.804, 20.834], [-25.116, -0.219, 19.879], [-23.312, -10.534, 21.598], [-21.566, -7.925, 18.839], [-23.176, -9.252, 17.226], [-21.544, -9.524, 23.24], [-23.397, -6.635, 17.405], [-21.484, -6.434, 23.308], [-23.359, -7.96, 20.716], [-21.516, -5.402, 19.882], [-23.332, -5.405, 21.748], [-21.517, -2.877, 19.026], [-23.402, -3.877, 17.435], [-21.497, -4.36, 23.305], [-23.247, -1.753, 17.496], [-21.417, -1.213, 23.228], [-23.284, -2.797, 20.896], [-21.457, -0.231, 19.771], [-19.67, -5.39, 21.745], [-17.814, -2.892, 18.908], [-19.86, -4.025, 17.306], [-17.816, -4.316, 23.266], [-19.73, -1.928, 17.414], [-17.814, -1.245, 23.163], [-19.62, -2.831, 20.788], [-17.852, -0.275, 19.69], [-15.986, -5.344, 21.689], [-14.1, -2.78, 18.758], [-15.973, -3.984, 17.376], [-14.141, -4.295, 23.198], [-16.064, -1.812, 17.148], [-14.242, -1.26, 23.148], [-15.963, -2.795, 20.676], [-14.21, -0.224, 19.697], [-0.082, -0.004, 15.226], [-2.68, 0.537, 15.247], [-3.681, -3.558, 15.265], [-5.424, 0.884, 15.203], [-6.253, -2.811, 15.633], [-7.288, -6.858, 15.25], [-8.255, 1.201, 15.178], [-9.001, -2.612, 15.654], [-9.931, -6.416, 15.227], [-11.884, -2.315, 15.456], [-12.645, -5.852, 15.54], [-15.582, -5.554, 15.605], [-9.084, -8.652, 13.987], [-11.81, -8.054, 14.015], [-1.855, -1.743, 14.022], [-3.632, 2.745, 14.08], [-4.517, -1.287, 13.993], [-5.476, -5.192, 14.027], [-6.376, 3.023, 13.989], [-7.256, -0.945, 14.015], [-8.116, -4.581, 14.046], [-10.027, -0.62, 14.087], [-10.863, -4.251, 13.976], [-13.656, -3.94, 13.981], [-7.269, -6.873, 12.581], [-9.995, -6.444, 12.581], [-10.904, -10.31, 12.581], [-12.721, -6.014, 12.581], [-2.726, 0.43, 12.581], [-3.635, -3.436, 12.581], [-15.447, -5.584, 12.581], [-5.452, 0.859, 12.581], [-6.361, -3.007, 12.581], [-8.178, 1.289, 12.581], [-9.087, -2.577, 12.581], [-11.813, -2.148, 12.581], [-5.452, -5.155, 11.189], [-8.178, -4.725, 11.189], [-9.087, -8.591, 11.189], [-10.904, -4.296, 11.189], [-11.813, -8.162, 11.189], [-1.817, -1.718, 11.189], [-13.63, -3.866, 11.189], [-14.539, -7.732, 11.189], [-4.543, -1.289, 11.189], [-6.361, 3.007, 11.189], [-7.269, -0.859, 11.189], [-9.995, -0.43, 11.189], [-3.635, -3.436, 9.823], [-6.361, -3.007, 9.823], [-7.269, -6.873, 9.823], [-9.087, -2.577, 9.823], [-9.995, -6.444, 9.823], [0.0, 0.0, 9.823], [-11.813, -2.148, 9.823], [-12.721, -6.014, 9.823], [-2.726, 0.43, 9.823], [-15.447, -5.584, 9.823], [-5.452, 0.859, 9.823], [-8.178, 1.289, 9.823], [-1.817, -1.718, 8.334], [-4.543, -1.289, 8.334], [-5.452, -5.155, 8.334], [-7.269, -0.859, 8.334], [-8.178, -4.725, 8.334], [-9.087, -8.591, 8.334], [-9.995, -0.43, 8.334], [-10.904, -4.296, 8.334], [-11.813, -8.162, 8.334], [-13.63, -3.866, 8.334], [-14.539, -7.732, 8.334], [-6.361, 3.007, 8.334], [0.0, 0.0, 7.137], [-2.726, 0.43, 7.137], [-3.635, -3.436, 7.137], [-5.452, 0.859, 7.137], [-6.361, -3.007, 7.137], [-7.269, -6.873, 7.137], [-8.178, 1.289, 7.137], [-9.087, -2.577, 7.137], [-9.995, -6.444, 7.137], [-11.813, -2.148, 7.137], [-12.721, -6.014, 7.137], [-15.447, -5.584, 7.137]]}}], "notes_on_the_results": {"notes": ["in the first cell, the atoms of the sheet's lowest plane lie from 1.63 to 2.20 Å over the contact's top plane, and the barriers are means over places that differ by up to 0.15 eV", "in the second cell, the atoms of the sheet's lowest plane lie from 1.69 to 2.20 Å over the contact's top plane, and the barriers are means over places that differ by up to 0.16 eV", "a bond in the sheet has changed by over 10%, so the barriers only say where the free sheet's edges would lie"]}, "run_times": ["starting structure from the learned potential PET-MAD, 2 runs (128 to 140 atoms): 97 to 146 s each on 16 vCPUs (AMD EPYC, Intel Xeon).", "r²SCAN+rVV10 relaxation in our DFT code, 3 runs (128 to 140 atoms): 355 to 5,214 s each on 60 vCPUs (AMD EPYC, Intel Xeon).", "r²SCAN+rVV10 single point in our DFT code, 2 runs (128 to 140 atoms): 190 to 269 s each on 60 vCPUs (AMD EPYC, Intel Xeon).", "r²SCAN+rVV10 single points on the whole and its two parts in our DFT code, 2 runs (128 to 140 atoms): 583 to 753 s each on 60 vCPUs (Intel Xeon).", "single point in r²SCAN+rVV10, in our DFT code, 2 runs (72 to 84 atoms): 191 to 646 s each on 16 vCPUs (Intel Xeon)."]}